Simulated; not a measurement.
{"formula": "Bi2FeCrO6", "space_group": "R3", "property": "band gap", "method": {"name": "HSE06, without phonons or spin–orbit coupling, but for the values that name the coupling", "program": "dft", "known_error": "In our tests on 44 magnetic insulators of 3d metals, HSE06 missed the measured gap, mostly an edge of absorption, by 0.7 eV on average, and was usually too wide."}, "notes": ["Excitations within a partly filled d shell can absorb light far below this gap.", "That is with the moments along c, and is only an estimate, since a magnet's band edges may be other states in the two methods.", "Coordinates of k are in the reciprocal axes of the conventional cell.", "The remaining notes are on the crystal's structure and ground state.", "r²SCAN+U can choose the wrong magnetic order, or give one to a crystal that really has none."], "structure": {"cell": {"a": 5.555, "c": 13.759}, "sites": [["Bi", "3a", 0, 0, 0], ["Bi", "3a", 0, 0, 0.4966], ["Fe", "3a", 0, 0, 0.223], ["Cr", "3a", 0, 0, 0.7167], ["O", "9b", 0.1052, 0.3488, 0.787], ["O", "9b", 0.1108, 0.7569, 0.2891]], "relaxed_in": "r²SCAN+U (U = 2.5 eV on Fe and 1 eV on Cr)", "starting_structure": "a calculated one from the Materials Project"}, "values": {"band_gap_eV": 2.7, "gap_type": "direct", "valence_top_at": "zone-boundary point k = (0, 0, 1.5)", "conduction_bottom_at": "zone-boundary point k = (0, 0, 1.5)", "least_direct_gap_eV": 2.7, "band_gap_with_spin_orbit_eV": 2.65, "sizes_of_the_largest_moments_within_atomic_spheres_μB": {"Fe": 3.98, "Cr": 2.38, "O": 0.12}}, "measured": ["Measured on Bi2FeCrO6 (phase not stated): band gap 1.5 eV (solar cell absorber, gap depends on Fe/Cr ordering).", "Measured on CrFe(BiO3)2 (alloy, R3c): band gap 2.7 eV (film, optical transmission)."], "ground_state": {"method": "r²SCAN+U", "program": "dft", "energy_above_hull_meV_per_atom": 20, "band_gap_eV": 1.83, "band_gap_with_spin_orbit_eV": 1.78, "magnetic_order": "ferrimagnetic"}, "notes_on_the_results": {"notes": ["Both edges belong to the minority spin.", "The gap with spin–orbit coupling is HSE06's, less the 0.05 eV that the coupling takes from the gap in r²SCAN+U on this structure."]}, "run_times": {"this_property": ["HSE06 single point with band energies (10 atoms, 4×4×4 k-mesh, bands at 3 k-points, spin-polarised): 59 s on 16 vCPUs (Intel Xeon)."]}}